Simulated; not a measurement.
{"formula": "PdAu4Zn", "space_group": "C2/m", "property": "optical response and colour of a metal", "method": {"name": "r²SCAN", "program": "dft", "known_error": "In our tests on 21 metals, its reflectance near 633 nm missed the measured one by 4 percentage points in the median, but by 19 to 28 in copper, TiN and AuAl₂, and in an earlier test by 38 in VN."}, "notes": ["The spectrum is that of independent particles, without local fields or spin–orbit coupling. The free electrons' damping isn't calculated, but taken as 0.1 eV. The transitions between bands are smeared by 0.1 eV, and their lifetimes, which would smooth peaks and dips, are left out.", "A reflectance is a flat surface's at normal incidence, and the colour is that of its mirror reflection in daylight. They and ε are means over polarisations. The film is free-standing and has that mean ε, and the sunlight is AM1.5G. The sphere is far smaller than the wavelength, and a value for a range is a mean over photon energy.", "r²SCAN puts the filled d bands of Au too high, so any transitions from them begin too low, in a true metal by some tenths of an eV.", "The lowest plasmon is taken as the first energy at which ε₁ rises through zero with an ε₂ under 2, or under 5 if that zero is sharp."], "structure": {"cell": {"a": 4.87, "b": 8.864, "c": 4.807, "beta": 107.65}, "sites": [["Pd", "2a", 0, 0, 0], ["Au", "4g", 0, 0.3382, 0], ["Au", "4h", 0, 0.1626, 0.5], ["Zn", "2d", 0, 0.5, 0.5]], "relaxed_in": "r²SCAN", "starting_structure": "a calculated one from the Alexandria database"}, "values": {"unscreened_plasma_energy_of_free_electrons_eV": 7.45, "least_unscreened_plasma_energy_over_polarisations_eV": 7.22, "polarisation_of_plasmon_and_onset": "none, as they are those of the mean ε", "lowest_plasmon_eV": null, "interband_onset_eV": null, "reflectance_percent": {"450 nm": 50, "550 nm": 56, "633 nm": 64, "650 nm": 66}, "permittivity_at_633_nm": {"ε1": -8.6, "ε2": 11}, "interband_ε2": {"0.5 eV": 44, "0.75 eV": 19, "1 eV": 9.3, "1.25 eV": 10, "1.5 eV": 9.6, "2 eV": 10, "3 eV": 8.8, "5 eV": 5.6}, "plasmonic_quality_−ε1/ε2_at_633_nm": 0.79, "colour_CIELAB": {"L*": 80, "a*": 3, "b*": 7, "C*": 8}, "sunlight_absorbed_by_an_opaque_piece_percent": 28, "daylight_through_a_10_nm_film_percent": 37, "width_of_hyperbolic_range_eV": 0.0, "absorption_of_a_small_sphere_in_water_um2_per_um3": {"400 to 700 nm": 25, "700 to 1350 nm": 4.0}, "mean_interband_ε2_from_800_to_2500_nm": 16}, "ground_state": {"method": "r²SCAN", "program": "dft", "energy_above_hull_meV_per_atom": 53, "magnetic_order": "none"}, "notes_on_the_results": {"notes": ["The free electrons' plasma energy is 7.45 eV (7.6 at 4° from a, 7.6 along b and 7.2 nearly perpendicular to the ab plane). The mean ε₁ first rises through zero at 5.83 eV, but with an ε₂ of 4.7 that is too damped to count as a plasmon. With such a loss a zero counts only if its width is under a fifth of its energy, and this one's width is more than that energy. The mean ε has no plasmon up to 24 eV.", "The mean ε₂ of the transitions between bands is already over 1 at 0.3 eV, the lowest energy that is looked at, so no onset is given.", "At 633 nm, depending on the polarisation, the reflectance runs from 62 to 67%, a contrast of 5 points.", "The absorption of a small sphere of it in water has no strong, clear peak between 0.5 and 5 eV, but rises to 76 μm² per μm³ by 5 eV. The sphere's plasmon needs ε₁ near −3.5 and a small ε₂.", "From 6.78 eV to 7.40 eV, ε₁ is negative for one polarisation and positive for another, and that is the widest of several such stretches. But to count as hyperbolic it has to be larger in size than ε₂ in both, and no such range is 0.05 eV wide. Within that stretch it comes nearest at 7.16 eV, where ε is −0.09 + 4.1i at 22° from c and 0.24 + 3.9i at 39° from a."]}, "run_times": {"this_property": ["r²SCAN single point with independent-particle optics (6 atoms, 600 k-points, 91 bands, k·p interpolation between the k-points): 88 s on 4 vCPUs (AMD EPYC)."]}}